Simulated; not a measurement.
{"formula": "Li7VN4", "space_group": "P4_2/nmc", "property": "Bader charges", "method": {"name": "r²SCAN, with Bader's analysis of the density", "program": "our DFT code", "known_error": "In our tests on over 100 crystals, our DFT code's and VASP's mean charges of an element differed by 0.01 e in the median, and by about 0.3 e at most, in perchlorates, where our DFT code's match a calculation with all the electrons."}, "notes": ["A Bader charge is not an oxidation state: in a salt it's usually smaller, and in an alloy it also counts how the atoms share the space.", "Our own script averages the atoms' charges, and gives any maximum of the density on a bond between two like atoms of a non-metal or metalloid to those atoms.", "The remaining notes are on the crystal's structure and ground state.", "A real form can lie above another if it is made at high pressure or temperature. DFT can also misrank two forms, as r²SCAN puts rutile above anatase, and hcp Co above bcc.", "The gap in r²SCAN is typically 20 to 30% too narrow, by our tests."], "caution": "The crystal's structure or ground state is in some doubt; see the notes after the results.", "values": {"mean_charges_e": {"Li": 0.86, "V": 1.85, "N": -1.96}, "mean_basin_volumes_Å3": {"Li": 3.0, "V": 8.0, "N": 19.9}}, "structure": {"origin_choice": 2, "cell": {"a": 6.708, "c": 4.841}, "sites": [["Li", "2a", 0.75, 0.25, 0.75], ["Li", "4d", 0.25, 0.25, 0.1696], ["Li", "8f", 0.0136, 0.9864, 0.25], ["V", "2b", 0.75, 0.25, 0.25], ["N", "8g", 0.25, 0.5251, 0.9623]], "relaxed_in": "r²SCAN", "starting_structure": "a measured one from the Crystallography Open Database"}, "ground_state": {"method": "r²SCAN", "program": "our DFT code", "energy_above_hull_meV_per_atom": 8, "magnetic_order": "none"}, "notes_on_the_results": {"notes": ["The remaining notes are on the crystal's structure and ground state.", "The crystal lies 8 meV per atom above another structure of this formula, in space group Pa-3."]}, "run_times": {"this_property": ["Our DFT code, r²SCAN single point with Bader charges (24 atoms, 160 k-points): 14 s on 4 vCPUs (AMD EPYC)."]}}